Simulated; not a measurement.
{"formula": "Y2NiPt3Si4", "space_group": "P-4m2", "property": "electric field gradients and quadrupole couplings", "method": {"name": "r²SCAN", "program": "our DFT code", "known_error": "These runs use's own PAW data, which differ from the ground state's."}, "notes": ["The gradients are for atoms at rest. Vzz is the tensor's principal value of largest size. A coupling is the size of eQVzz/h, for the isotope's tabulated quadrupole moment Q (Stone, IAEA, INDC(NDS)-0833, 2021). A site's number counts its element's sites in the structure's order.", "Spin–orbit coupling is left out, which can move the gradients at and beside Pt. In our tests it moved some heavy elements' by next to nothing, and Bi's in Bi₂Se₃ by over half."], "caution": "Some of these results are doubtful; see the notes after them.", "values": {"sites": {"Y": {"Vzz_1e21_V_per_m2": 3.3, "asymmetry": 0.15}, "Ni": {"Vzz_1e21_V_per_m2": 0.11, "asymmetry": 0.0, "isotope": "61Ni", "quadrupole_coupling_size_MHz": 0.425, "highest_NQR_line_MHz": 0.213}, "Pt1": {"Vzz_1e21_V_per_m2": -7.97, "asymmetry": 0.0, "Vzz_axis": "along c"}, "Pt2": {"Vzz_1e21_V_per_m2": 1.41, "asymmetry": 0.18, "Vzz_axis": "along c (towards a neighbouring Si)"}, "Si1": {"Vzz_1e21_V_per_m2": -2.28, "asymmetry": 0.0}, "Si2": {"Vzz_1e21_V_per_m2": -2.36, "asymmetry": 0.0}, "Si3": {"Vzz_1e21_V_per_m2": -0.36, "asymmetry": 0.72}}}, "structure": {"cell": {"a": 4.1, "c": 9.906}, "sites": [["Y", "2g", 0, 0.5, 0.2456], ["Ni", "1a", 0, 0, 0], ["Pt", "1b", 0.5, 0.5, 0], ["Pt", "2g", 0, 0.5, 0.6289], ["Si", "1c", 0.5, 0.5, 0.5], ["Si", "1d", 0, 0, 0.5], ["Si", "2g", 0, 0.5, 0.8724]], "relaxed_in": "r²SCAN", "starting_structure": "a calculated one from the Alexandria database"}, "ground_state": {"method": "r²SCAN", "program": "our DFT code", "energy_above_hull_meV_per_atom": 2, "magnetic_order": "none"}, "notes_on_the_results": {"notes": ["At Pt2, a coarser mesh of k-points changes the gradient by 15%.", "By Löwdin's projections in our DFT code, Pt1's d orbitals hold 8.97 electrons, and dxy + dx²−y² − (dxz + dyz)/2 − dz² is −0.04, with z along the axis of Vzz; Pt2's d orbitals hold 8.94 electrons, and dxy + dx²−y² − (dxz + dyz)/2 − dz² is −0.03, with z along the axis of Vzz. These counts move charge from anions to cations, so they compare only between sites with like neighbours, and to about 0.03 electron. A positive imbalance makes Vzz more positive, but uneven p orbitals, which aren't counted, often outweigh it.", "The gradient at Pt1 and Pt2 is what is left of large parts that cancel.", "The gradient at Ni is less sure than the known error says. In our repeats of gradients over 0.3 × 10²¹ V/m² that passed our other checks, our DFT code's and VASP's sizes differed by over a quarter at 17 of 48 sites of Ni, against 4% of the sites of most other elements.", "At Y, Ni, Si1, Si2 and Si3, a coarser mesh of k-points may change the gradient by up to a quarter, or by 0.04 × 10²¹ V/m² where it is small.", "We haven't compared a gradient at Pt1 and Pt2 with measurement, so the known error doesn't cover it."]}, "run_times": {"this_property": ["Our DFT code, r²SCAN single point with electric field gradients (10 atoms, 2,352 k-points): 3.9 min on 4 vCPUs (Intel Xeon).", "Our DFT code, r²SCAN single point with electric field gradients on a coarser k-mesh as a check (10 atoms, 1,152 k-points): 1.8 min on 4 vCPUs (Intel Xeon).", "Our DFT code, r²SCAN single point (10 atoms, 576 k-points): 34 s on 4 vCPUs (AMD EPYC).", "Together these used 25 vCPU-minutes."]}}